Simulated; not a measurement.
{"formula": "Ca4La2Bi3O2", "space_group": "I4/mmm", "property": "optical response and colour of a metal", "method": {"name": "r²SCAN+rVV10", "program": "dft", "known_error": "In our tests on 21 metals, its reflectance near 633 nm missed the measured one by 4 percentage points in the median, but by 19 to 28 in copper, TiN and AuAl₂, and in an earlier test by 38 in VN."}, "notes": ["The spectrum is that of independent particles, without local fields or spin–orbit coupling. The free electrons' damping isn't calculated, but taken as 0.1 eV. The transitions between bands are smeared by 0.1 eV, and their lifetimes, which would smooth peaks and dips, are left out.", "A reflectance is a flat surface's at normal incidence, and the colour is that of its mirror reflection in daylight. They and ε are means over polarisations. The film is free-standing and has that mean ε, and the sunlight is AM1.5G. The sphere is far smaller than the wavelength, and a value for a range is a mean over photon energy. The dip is the lowest clear local minimum from 390 to 750 nm, and its place is only rough.", "r²SCAN+rVV10 misplaces the f levels of La, so the transitions from or to them are unreliable.", "The lowest plasmon is taken as the first energy at which ε₁ rises through zero with an ε₂ under 2, or under 5 if that zero is sharp. The strongest peak of energy loss can lie far higher. Over 8 eV ε₁ often grazes zero, so the plasmon can be many eV wide, and another zero could have counted. Its energy hasn't been tested against measurement."], "values": {"unscreened_plasma_energy_of_free_electrons_eV": 2.17, "least_unscreened_plasma_energy_over_polarisations_eV": 0.09, "polarisation_of_plasmon_and_onset": "across c", "lowest_plasmon_eV": 8.86, "interband_onset_eV": 0.56, "reflectance_percent": {"450 nm": 35, "550 nm": 36, "633 nm": 31, "650 nm": 30}, "permittivity_at_633_nm": {"ε1": 12, "ε2": 3.1}, "dip_in_reflectance": {"wavelength_nm": 410, "reflectance_percent": 29}, "interband_ε2": {"0.5 eV": 2.8, "0.75 eV": 0.8, "1 eV": 0.84, "1.25 eV": 0.52, "1.5 eV": 1.1, "2 eV": 3.3, "3 eV": 6.4, "5 eV": 9.7}, "colour_CIELAB": {"L*": 66, "a*": -5, "b*": 1, "C*": 5}, "sunlight_absorbed_by_an_opaque_piece_percent": 70, "daylight_through_a_10_nm_film_percent": 44, "width_of_hyperbolic_range_eV": 0.46, "absorption_of_a_small_sphere_in_water_um2_per_um3": {"400 to 700 nm": 9.0, "700 to 1350 nm": 2.1}, "mean_interband_ε2_from_800_to_2500_nm": 0.93}, "structure": {"cell": {"a": 4.76, "c": 25.941}, "sites": [["Ca", "8g", 0, 0.5, 0.0822], ["La", "4e", 0, 0, 0.3089], ["Bi", "2a", 0, 0, 0], ["Bi", "4e", 0, 0, 0.1761], ["O", "4e", 0, 0, 0.3995]], "relaxed_in": "r²SCAN+rVV10", "starting_structure": "a calculated one from the Alexandria database"}, "ground_state": {"method": "r²SCAN+rVV10", "program": "dft", "energy_above_hull_meV_per_atom": 30, "magnetic_order": "none"}, "notes_on_the_results": {"notes": ["The free electrons' plasma energy is 2.17 eV (2.7 across c and 0.1 along c). The plasmon is given for light polarised across c, where the crystal conducts best. That polarisation's ε₁ first rises through zero at 0.87 eV, but with an ε₂ of 2.2 that is too damped to count as a plasmon. With such a loss a zero counts only if its width is under a fifth of its energy, and this one's width is 0.20 eV, which depends on the assumed damping. The lowest zero that is sharp, or has little loss, is the plasmon at 8.86 eV.", "Up to 8 eV, the mean ε₂ of the transitions between bands has local peaks of 3.0 at 0.5 eV, 10 at 2.5 eV, 12 at 3.9 eV and 10 at 4.8 eV. For light polarised across c, the ε₂ of the transitions between bands first reaches 1 at 0.56 eV. A clear window, in which it stays under 1 just above the plasmon, is looked for only where the plasmon lies under 5 eV.", "At 633 nm, depending on the polarisation, it reflects 28% across c and 36% along c, a contrast of 7 points by the unrounded values.", "Between 0.5 and 5 eV, a small sphere of it in water absorbs with its most prominent peak at 0.75 eV, where its cross-section for each volume is 19 μm² per μm³ and ε is −3.1 + 2.8i for the polarisation that absorbs most. By 5 eV that cross-section has risen further, to 48. The sphere's plasmon needs ε₁ near −3.5 and a small ε₂.", "From 0.3 eV, the lowest energy that is looked at, to 0.76 eV the crystal is hyperbolic: ε₁ is negative for one polarisation and positive for another, and in both larger in size than ε₂. The loss matters least at 0.39 eV, where ε is −34 + 12i across c and 14 + 4.6i along c. Its upper end is set by the negative ε₁, and just beyond it ε is −2.5 + 2.7i across c."]}, "run_times": {"this_property": ["r²SCAN+rVV10 single point with independent-particle optics (11 atoms, 243 k-points, 186 bands, k·p interpolation between the k-points): 1.9 min on 4 vCPUs (AMD EPYC)."]}}